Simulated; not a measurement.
{"formula": "Ni5RhZn4", "space_group": "P4/mmm", "property": "relaxed structure and formation energy", "method": {"name": "r²SCAN", "program": "dft", "known_error": "On magnetic metals in our tests, it missed measured formation enthalpies by 0.08 eV per atom and volumes by 2% on average. Its competing phases and elements may have used any of our builds. Put on one zero, their energies agreed within 0.13 meV per atom in nine of ten, but about one magnetic run in fifty ended in another state."}, "notes": ["A learned potential took the relaxation's first steps, and DFT finished it. No distortion of lower symmetry was looked for, except any that an order of spins or orbitals brings, so the crystal may be unstable against one.", "The hull is built from a list of measured and predicted phases of these elements, in the same method. Most of those were relaxed by a learned potential and then loosely by DFT, which in a few left the potential's cell as it was.", "In our tests the cohesive energies of 22 transition metals missed by 0.4 eV per atom on average, and a compound carries its elements' errors in proportion.", "The states at the Fermi level are averaged over about 0.1 eV.", "A label such as Ni1 counts that element's sites, in the structure's order.", "The formation energy is relative to ferromagnetic fcc Ni, fcc Rh and hcp Zn.", "Our list of phases has no other structure of this formula, so none was compared.", "The calculation leaves out spin–orbit coupling, which is strong on Rh, and can change or remove the moments, and with them the order and any gap.", "r²SCAN can give a metal moments that are too large, or that the real one lacks, and can choose the wrong order."], "caution": "Some of these results are doubtful; see the notes after them.", "values": {"formation_energy_eV_per_atom": -0.189, "energy_above_hull_meV_per_atom": 61, "cohesive_energy_eV_per_atom": 3.65, "band_gap_eV": 0.0, "states_at_fermi_level_per_eV_per_atom": 0.44, "unenhanced_sommerfeld_coefficient_mJ_per_K2_per_mol_of_atoms": 1.04, "density_g_per_cm3": 9.3, "volume_Å3_per_atom": 11.74, "magnetic_order": "ferromagnetic", "kind_of_order_is_decided_in_this_method": false, "net_moment_μB_per_formula_unit": 1.9, "dimensions_of_bonding": 3, "is_polar": false, "nearest_neighbours_Å": {"Ni–Zn": 2.49, "Ni–Rh": 2.57}, "neighbours": {"Ni1": "8 Zn at 2.49 Å and 4 Ni at 2.66 Å [cuboctahedron]", "Ni2": "8 Zn at 2.49 Å and 4 Ni at 2.66 Å [cuboctahedron]", "Ni3": "4 Zn at 2.52 Å, 4 Rh at 2.57 Å and 4 Ni at 2.66 Å [cuboctahedron]", "Rh": "8 Ni at 2.57 Å and 4 Rh at 2.66 Å [cuboctahedron]", "Zn1": "8 Ni at 2.49 Å and 4 Zn at 2.66 Å [cuboctahedron]", "Zn2": "8 Ni (4 at 2.49 and 4 at 2.52 Å) and 4 Zn at 2.66 Å [cuboctahedron]"}, "shortest_distances_of_other_pairs_Å": {"Rh–Zn": 3.43}, "lowest_mixture_of_other_formulas": [{"formula": "Ni2RhZn3", "space_group": "Cmmm", "share_of_atoms": 0.6, "formation_energy_eV_per_atom": -0.332, "structure_is_from": "Alexandria"}, {"formula": "NiZn", "space_group": "P4/mmm", "share_of_atoms": 0.2, "formation_energy_eV_per_atom": -0.254, "structure_is_from": "the Materials Project"}, {"formula": "Ni", "share_of_atoms": 0.2}], "energy_above_that_mixture_meV_per_atom": 61}, "structure": {"cell": {"a": 2.656, "c": 16.643}, "sites": [["Ni", "1a", 0, 0, 0], ["Ni", "2g", 0, 0, 0.196], ["Ni", "2g", 0, 0, 0.3948], ["Rh", "1d", 0.5, 0.5, 0.5], ["Zn", "2h", 0.5, 0.5, 0.098], ["Zn", "2h", 0.5, 0.5, 0.2942]], "relaxed_in": "r²SCAN", "before_relaxation": {"source": "a calculated one from the Alexandria database", "space_group": "P4/mmm", "cell": {"a": 2.69, "c": 16.898}, "sites": [["Ni", "1a", 0, 0, 0], ["Ni", "2g", 0, 0, 0.1967], ["Ni", "2g", 0, 0, 0.3954], ["Rh", "1d", 0.5, 0.5, 0.5], ["Zn", "2h", 0.5, 0.5, 0.0983], ["Zn", "2h", 0.5, 0.5, 0.2954]]}}, "notes_on_the_results": {"notes": ["The magnetic order is undecided, since the lowest states are too close to rank with confidence."]}, "run_times": {"relaxation_and_ground_state": ["The learned potential PET-OMat, first guess at the structure, which DFT may not use (10 atoms): 8 s on 4 vCPUs (AMD EPYC).", "r²SCAN single point, 9 runs (10 atoms): from 10 s (507 k-points, light settings) to 38 s (784 k-points, spin-polarised) on 4 vCPUs, summing to 3.2 min.", "r²SCAN single point, 5 runs (20 atoms, spin-polarised): from 16 s (196 k-points, light settings) to 29 s (200 k-points, light settings) on 16 vCPUs, summing to 2.0 min.", "r²SCAN relaxation (10 atoms, 392 k-points, spin-polarised, 6 steps): 15 s on 16 vCPUs (AMD EPYC).", "r²SCAN single point, 8 runs (spin-polarised, light settings): from 39 s to 5.2 min (both of those: 20 atoms, 200 k-points) on 16 vCPUs, summing to 21 min.", "r²SCAN single point with band energies (10 atoms, 784 k-points, bands at 214 k-points, spin-polarised): 40 s on 16 vCPUs (Intel Xeon).", "Together these used 6.7 vCPU-hours."]}}